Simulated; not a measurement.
{"material": "rutile TiO₂ with 2 Y for Ti and 1 O vacancy in 8 formula units, in the lowest arrangement found, as a (110) film clamped to the lattice of RuO₂", "wanted": "its permittivity, soft modes and gap, as a capacitor's dielectric", "series": ["rutile TiO₂ with 2 M for Ti and 1 O vacancy in 8 formula units, in the lowest arrangement found, as a (110) film clamped to the lattice of RuO₂: M changes", "rutile TiO₂ with 2 Y for Ti and 1 O vacancy in 8 formula units, in the lowest arrangement found, as a (hkl) film clamped to the lattice of RuO₂: the film's plane changes", "rutile TiO₂ with 2 Y for Ti and 1 O vacancy in 8 formula units, in the lowest arrangement found, as a (110) film clamped to the lattice of an electrode: the electrode changes"], "method": "Plane-wave PAW DFT in VASP 6.6.1 (a patched build, r10), at 0 K and without spin, in a neutral periodic cell, Ti₆Y₂O₁₅. It has a cutoff of 600 eV, mostly the GW potentials, a correction for Pulay stress, and 16 k-points, moved a quarter of a step off Γ. The learned potential PET-MAD relaxed all 16 distinct arrangements of the added and missing atoms, and the film keeps the stress-free cell's. It then searched for distortions from 33 shaken starts, and PBEsol relaxed its lowest minimum. The arrangements had two searches, of which the second and longer favoured symmetric ones, and replaced the first only if PBEsol put it 3 meV per formula unit lower. As the cell repeats, its added Y atoms form endless sheets of sites under 4.7 Å apart. Each functional relaxed the atoms and the lattice itself, and went on downhill wherever a vibration at Γ was unstable, alone or with a strain, whose stiffness was taken from the learned potential. So only distortions with this cell's period were tried. The film is a bulk cell with no surfaces, which can stretch and shear out of its plane. Its strain is counted from the stress-free cell's lattice in the same functional, with the shear that its dopants' order gives it, and is positive in tension. The electrode gives only its lattice, which is relaxed in that functional without spin. The misfit is between the two crystals' lattices, each averaged to its ideal phase's symmetry. Force constants are by central differences: along all 66 directions in PBEsol, and along the soft and polar ones (12 in r²SCAN+rVV10 and 15 in the LDA) in the others, with PBEsol's between the rest. Optical permittivities and Born charges are by perturbation theory, which VASP doesn't have for meta-GGAs. So each permittivity that is labelled r²SCAN+rVV10 has that functional's structure and forces, but PBEsol's optical part and Born charges on that structure. For fields of 1 MV/cm, the atoms are relaxed at fixed strain under the field's forces on their zero-field Born charges, with the symmetry that the field leaves. Gaps are on a finer mesh through Γ. A hybrid's is for the r²SCAN+rVV10 structure, as PBEsol's gap there plus the hybrid's change from it on a coarse mesh. The dielectric-dependent hybrid is PBE0 with its share of exact exchange set to 1 over PBEsol's mean optical permittivity there.", "definitions": "Permittivities are relative and at fixed strain, for one domain with classical ions at 0 K, and have no part from moving walls, hopping defects or carriers. a, b and c are the conventional axes of the ideal rutile structure, as this cell deforms them. Where it shears them, values along a, b and c are along the three perpendicular directions that lie nearest to them. A mean is a third of the trace. A numerical range is for every force constant being 0.1 eV/Å² stiffer or softer, and a permittivity is given as over a value where a direction that carries a dipole is too flat to resolve. The permittivity between two fields is the change in electric displacement over the change in field, each applied to the relaxed cell. An axis's soft mode is the lowest transverse vibration that gives at least a tenth of the ions' permittivity along it, or else the one that gives most. Where several give about a tenth, a slight change in the forces can change which that is. Even with no strain, a film's plane can split equal vibrations, and so their share. A negative frequency is an imaginary one. A polar distortion is one that allows a polarisation which the ions on their ideal sites wouldn't, and may be only a dopant's off-centring. Shifts are from the nearest ideal sites, less the anions' mean shift. Their polarisation has no part from the electrons, and includes that of the atoms that move around a dopant or vacancy, which isn't ferroelectricity. Space groups hold within 0.012 Å, and coordinations are Hoppe's effective ones. A cell's framework is the bonds of the cations on Ti's sites, up to 1.3 times each one's mean length. The cell counts as its phase while it keeps most of the ideal framework's bonds, gains few others, and keeps roughly its shape, so it may be tilted, distorted, or rebuilt around a dopant.", "known_errors": ["Against measurements, where the first method is judged by marks that were set beforehand. In these checks alone, a cell with any polar distortion counts as having a 1/ε of 0, since none of the measured crystals is ferroelectric.", "1/ε of rutile, anatase, SnO₂ and GeO₂ at room temperature, in r²SCAN+rVV10, PBEsol and the LDA: 7 values are off by a mean 27%, 31% and 21%, or with signs −23%, −31% and −19% (mark 20%). That misses.", "1/ε of rutile, titanates and BaZrO₃ under 50 K, in r²SCAN+rVV10, PBEsol and the LDA: 6 values are off by a mean 32%, 49% and 31%, or with signs −27%, −49% and −2.7% (mark 20%). That misses.", "1/ε between undoped oxides or their axes, in r²SCAN+rVV10, PBEsol and the LDA: 20 changes are off by 23%, 24% and 26% of their mean size (mark 50%); the sign is right in 20, 20 and 20 of 20 (mark 80%). That passes. Scored again afterwards, with each polar cell's own permittivity: 20 changes are off by 24%, 26% and 26% of their mean size; the sign is right in 20, 19 and 20 of 20.", "1/ε with doping or alloying, in rutile, perovskites and MgO, where Al in rutile has only a sign, in r²SCAN+rVV10, PBEsol and the LDA: 7 changes are off by 132%, 122% and 136% of their mean size (mark 50%); the sign is right in 8, 5 and 7 of 10 (mark 80%). That misses. Scored again afterwards, with each polar cell's own permittivity: 7 changes are off by 62%, 72% and 63% of their mean size; the sign is right in 8, 6 and 7 of 10.", "Anatase's soft mode under strain, with no measurement on strained rutile, in r²SCAN+rVV10, PBEsol and the LDA: 3 changes are off by 113%, 121% and 62% of their mean size (mark 50%); the sign is right in 3, 3 and 3 of 3 (mark 100%). That misses.", "SrTiO₃'s permittivity between ±1 MV/cm at room temperature, from a fit that is probably extrapolated, and which of two directions in rutile a field lowers more, in r²SCAN+rVV10, PBEsol and the LDA: 1 value is off by 39%, 54% and 17%, or with signs 39%, 54% and 17% (mark 30%); the sign is right in 1, 1 and 1 of 1 (mark 100%). That misses.", "Undoped oxides' soft modes at room temperature, in r²SCAN+rVV10, PBEsol and the LDA: 11 values are off by a mean 17%, 27% and 15%, or with signs −14%, −27% and −9% (mark 15%). That misses.", "Lattice constants from rutile to RuO₂, IrO₂ and SnO₂, in r²SCAN+rVV10, PBEsol and the LDA: 6 changes are off by 10%, 17% and 16% of their mean size (mark 20%); the sign is right in 6, 6 and 6 of 6 (mark 100%). That passes.", "Undoped oxides' lattice constants at room temperature, in r²SCAN+rVV10, PBEsol and the LDA: 12 values are off by a mean 0.2%, 0.3% and 1.2%, or with signs −0.2%, −0.3% and −1.2% (mark 0.5%). That passes.", "Undoped oxides' optical permittivity, which for the first method is PBEsol's on its structure, in r²SCAN+rVV10, PBEsol and the LDA: 7 values are off by a mean 15%, 16% and 15%, or with signs 15%, 16% and 15% (mark 10%). That misses.", "Undoped oxides' gaps, mostly optical ones, in HSE06, the dielectric-dependent hybrid, r²SCAN+rVV10, PBEsol and the LDA: 18 values are off by a mean 8%, 6%, 29%, 42% and 40%, or with signs −2.6%, 3.0%, −29%, −42% and −40% (mark 10%); 11 changes are off by 38%, 20%, 38%, 48% and 43% of their mean size (mark 50%); the sign is right in 10, 11, 10, 9 and 10 of 11 (mark 80%). That passes.", "Undoped rutile TiO₂ is much too soft here. Its permittivity in r²SCAN+rVV10 is about 270 along a and 440 along c, against a measured 90 and 167 at room temperature, and 115 and 251 at 4 K (Samara and Peercy). So it probably turns polar too readily with strain or dopants. In PBEsol even the stress-free crystal distorts, by its vibration at (½, ½, ¼), which the real one doesn't.", "A ferroelectric cell's permittivity is that of one frozen domain. So a dopant or strain that makes it more polar can lower it here, and yet raise it at room temperature, by bringing the Curie point nearer. No such permittivity has a check against measurements.", "A finer k-mesh moved a soft mode's force constant by up to 0.1 eV/Å² in rutile, anatase and SrTiO₃, which is about 3% of a permittivity of 100, and 30% of one of 1,000. Equivalent axes can differ by as much. Four cases were repeated whole on finer meshes, which moved their gaps by under 1%.", "In the first 63 repeats in Quantum ESPRESSO, with other potentials, PBEsol's 1/ε differed by a median 3%. Soft crystals differed more: KTaO₃'s permittivity was about 330 here and 2,500 there, and BaO's 109 and 75.", "A doped cell is one arrangement, and not an average over them. So the arrangement, and the cell's shape, can decide the sign of a change, and of a trend with the share.", "The learned potential slightly favours polar forms. Of the first 135 cells that were searched again from another seed, two ended lower, by 1 and 4 meV per formula unit. "], "doubts": ["Some of these results are doubtful; see the notes after them."], "static_permittivity_normal_to_the_film": {"r²SCAN+rVV10": 13.6, "PBEsol": 12.8, "LDA": 14.5}, "static_permittivity_along_a_b_c": {"r²SCAN+rVV10": [30.3, 23.2, 48.6], "PBEsol": [29.4, 22.1, 45.9], "LDA": [28.3, 22.7, 48.2]}, "mean_static_permittivity": {"r²SCAN+rVV10": 34.0, "PBEsol": 32.5, "LDA": 33.1}, "principal_static_permittivities": {"r²SCAN+rVV10": [13.3, 40.2, 48.6], "PBEsol": [12.5, 39.1, 45.9], "LDA": [14.3, 36.7, 48.2]}, "optical_permittivity_along_a_b_c": {"PBEsol on the r²SCAN+rVV10 structure": [5.55, 5.24, 5.93], "PBEsol": [5.47, 5.18, 5.83], "LDA": [5.68, 5.37, 6.06]}, "normal to the film": {"static_permittivity's_numerical_range": {"r²SCAN+rVV10": [13.5, 13.8], "PBEsol": [12.7, 12.9], "LDA": [14.3, 14.7]}, "permittivity_between_fields_of_±1_MV_per_cm": {"r²SCAN+rVV10": 13.6, "PBEsol": 12.8, "LDA": 14.5}, "polarisation_gained_in_each_field_uC_per_cm2": {"r²SCAN+rVV10": [1.12, 1.12], "PBEsol": [1.05, 1.04], "LDA": [1.2, 1.2]}, "energy_stored_in_each_field_J_per_cm3": {"r²SCAN+rVV10": [0.56, 0.56], "PBEsol": [0.53, 0.52], "LDA": [0.6, 0.6]}}, "soft_mode_along_a_b_c_per_cm": {"r²SCAN+rVV10": [134, 146, 71], "PBEsol": [136, 242, 80], "LDA": [136, 149, 63]}, "its_share_of_the_ions'_permittivity": {"r²SCAN+rVV10": [0.2, 0.18, 0.25], "PBEsol": [0.18, 0.26, 0.16], "LDA": [0.13, 0.15, 0.37]}, "the_cell's_lowest_and_highest_optical_vibration_per_cm": {"PBEsol": [80, 848]}, "gap_eV": {"r²SCAN+rVV10": 3.17, "PBEsol": 2.8, "LDA": 2.7, "HSE06": 4.42, "dielectric-dependent hybrid": 4.48}, "dielectric-dependent_hybrid's_share_of_exact_exchange": 0.179, "space_group": {"r²SCAN+rVV10": "Cm, with a polar distortion", "PBEsol": "Cm, with a polar distortion", "LDA": "Cm, with a polar distortion"}, "a_b_c_A": {"r²SCAN+rVV10": [4.873, 4.61, 3.112], "PBEsol": [4.898, 4.685, 3.1], "LDA": [4.816, 4.538, 3.083]}, "angles_deg": {"r²SCAN+rVV10": [90.0, 90.0, 78.1], "PBEsol": [90.0, 90.0, 77.0], "LDA": [90.0, 90.0, 78.9]}, "volume_per_formula_unit_A3": {"r²SCAN+rVV10": 34.21, "PBEsol": 34.66, "LDA": 33.05}, "mean_polar_shift_of_Ti_along_a_b_c_A": {"r²SCAN+rVV10": [0.036, 0.098, 0.0], "PBEsol": [0.041, 0.109, 0.0], "LDA": [0.023, 0.092, 0.0]}, "polarisation_of_the_ions'_shifts_by_formal_charges_uC_per_cm2": {"r²SCAN+rVV10": 1.5, "PBEsol": 2.1, "LDA": 1.7}, "as_a_film": {"normal_along_a_b_c": [0.68, 0.73, 0.0], "electrode's_a_c_A": {"r²SCAN+rVV10": [4.466, 3.106], "PBEsol": [4.466, 3.094], "LDA": [4.43, 3.077]}, "strain_of_a_c_that_sets_the_plane_percent": {"r²SCAN+rVV10": [-5.73, -0.98], "PBEsol": [-5.93, -0.85], "LDA": [-5.65, -0.73]}, "mean_stress_in_the_plane_GPa": {"r²SCAN+rVV10": -3.8, "PBEsol": -2.2, "LDA": -3.1}, "energy_over_the_stress-free_cell_meV_per_formula_unit": {"r²SCAN+rVV10": 81.7, "PBEsol": 66.5, "LDA": 54.6}}, "what_explains_them_in_r²SCAN+rVV10": {"by_element": {"Ti": {"mean_bond_A": 1.906, "shortest_bond_A": 1.769, "coordination": 5.1, "largest_shift_A": 0.62, "mean_PBEsol_born_charge_along_a_b_c_e": [5.24, 4.85, 5.84]}, "Y": {"mean_bond_A": 2.248, "shortest_bond_A": 2.186, "coordination": 5.8, "largest_shift_A": 0.44, "mean_PBEsol_born_charge_along_a_b_c_e": [4.04, 3.66, 4.29]}, "O": {"largest_shift_A": 0.55, "mean_PBEsol_born_charge_along_a_b_c_e": [-2.64, -2.43, -2.91]}}, "framework's_bonds": {"ideal": 45, "lost": 1, "new": 3}, "cations_on_the_sites_beside_each_anion_vacancy": ["Ti Ti Ti"], "valence_edge": {"over_the_mean_potential_at_the_oxygen_cores_eV": 122.34, "elements'_shares": {"O": 0.96}}, "conduction_edge": {"over_the_mean_potential_at_the_oxygen_cores_eV": 125.51, "elements'_shares": {"Ti": 0.93, "O": 0.07}}}, "changes": {"from": "rutile TiO₂ with 2 Y for Ti and 1 O vacancy in 8 formula units, in the lowest arrangement found, as a (110) film at 0% biaxial strain", "1000 over the static permittivity normal to the film": {"r²SCAN+rVV10": 0.0, "PBEsol": 7.5, "LDA": -2.8, "methods_agree_on_the_sign": "no"}, "1000 over the mean static permittivity": {"r²SCAN+rVV10": 0.3, "PBEsol": 2.5, "LDA": -0.6, "methods_agree_on_the_sign": "no"}, "the permittivity between fields of ±1 MV/cm normal to the film": {"r²SCAN+rVV10": 0.0, "PBEsol": -1.3, "LDA": 0.6, "methods_agree_on_the_sign": "no"}, "the gap, in eV": {"r²SCAN+rVV10": 0.21, "PBEsol": 0.23, "LDA": 0.16, "HSE06": 0.24, "dielectric-dependent hybrid": 0.22, "methods_agree_on_the_sign": "yes"}}, "wholly_in_r²SCAN+rVV10": {"method": "The same structure and force constants, with r²SCAN+rVV10's own optical permittivity and Born charges, from finite fields on a k-mesh of their own. In tests in PBEsol, such meshes made the optical permittivity 2 to 3% too low.", "static_permittivity_along_a_b_c": [29.3, 22.4, 47.3], "optical_permittivity_along_a_b_c": [4.99, 4.71, 5.36]}, "r²SCAN+rVV10_structure": {"cell_A": [[5.494, 4.904, 0.0], [4.23, -4.229, 0.0], [-4.862, -0.338, -6.224]], "fractional_positions": {"Ti": "0.3448 0.8942 0.7798; 0.0650 0.6145 0.2202; 0.8805 0.3685 0.7391; 0.3306 0.2470 0.5000; 0.6414 0.1295 0.2609; 0.8239 0.6926 0.5000", "Y": "0.9465 0.0355 0.9980; 0.4485 0.5375 0.0020", "O": "0.3518 0.1629 0.7192; 0.4110 0.5805 0.7169; 0.0774 0.7253 0.5000; 0.1941 0.3636 0.2831; 0.1325 0.9437 0.2808; 0.1409 0.5190 0.9876; 0.9180 0.0452 0.7111; 0.7971 0.6729 0.7218; 0.5696 0.1968 0.5000; 0.9096 0.3312 0.5000; 0.5752 0.4510 0.2782; 0.3220 0.9403 0.0078; 0.6533 0.0314 0.0124; 0.7070 0.8342 0.2889; 0.8142 0.4325 0.9922"}}, "notes_on_the_results": {"doubts": ["The rutile cell may be better seen as another phase, since in r²SCAN+rVV10 1 of its Ti's octahedra has twisted into a trigonal prism.", "The rutile cell is partly rebuilt, since its framework has 3 bonds that the ideal phase lacks.", "The dopants have one of several orientations to the film, the same at every strain. In the stress-free cell, PBEsol's permittivity is 14.1 normal to this plane, and 14.1 to 46.4 over the planes that are equivalent without dopants or distortions.", "Since the film keeps the shear of its dopants' order, lengths in its plane differ by up to 5.3% in r²SCAN+rVV10 from those of an unsheared film on that electrode, whose permittivity could differ by tens of percent.", "In r²SCAN+rVV10, PBEsol and the LDA the cell is polar, so its permittivity may be a frozen ferroelectric's, and far from that at room temperature."]}, "run_times": ["a search with the learned potential PET-MAD, 3 runs (12 to 23 atoms): 31 to 112 s each on 16 vCPUs (AMD EPYC).", "a search with the learned potential PET-MAD (23 atoms): 186 s on 32 vCPUs (AMD EPYC).", "PBEsol relaxation in VASP, 5 runs (12 to 23 atoms): 140 to 352 s each on 16 vCPUs (AMD EPYC, Intel Xeon).", "PBEsol forces on displaced atoms in VASP, 10 runs (23 atoms): 777 to 1,573 s each on 16 vCPUs (AMD EPYC, Intel Xeon).", "r²SCAN+rVV10 relaxation in VASP, 3 runs (12 to 23 atoms): 871 to 1,190 s each on 16 vCPUs (AMD EPYC).", "PBEsol permittivity and Born charges by perturbation theory in VASP, 3 runs (23 atoms): 1,068 to 1,558 s each on 16 vCPUs (AMD EPYC).", "r²SCAN+rVV10 forces on displaced atoms in VASP, 10 runs (23 atoms): 574 to 1,259 s each on 16 vCPUs (AMD EPYC, Intel Xeon).", "r²SCAN+rVV10 relaxation under constant forces in VASP, 2 runs (23 atoms): 1,524 to 2,121 s each on 16 vCPUs (AMD EPYC).", "r²SCAN+rVV10 levels on a fine mesh in VASP (23 atoms): 432 s on 16 vCPUs (AMD EPYC).", "PBEsol relaxation under constant forces in VASP, 2 runs (23 atoms): 209 to 347 s each on 16 vCPUs (AMD EPYC, Intel Xeon).", "PBEsol levels on a fine mesh in VASP, 3 runs (23 atoms): 223 to 405 s each on 16 vCPUs (AMD EPYC, Intel Xeon).", "LDA relaxation in VASP, 3 runs (12 to 23 atoms): 249 to 507 s each on 16 vCPUs (AMD EPYC).", "LDA forces on displaced atoms in VASP, 3 runs (23 atoms): 549 to 1,199 s each on 16 vCPUs (AMD EPYC, Intel Xeon).", "LDA permittivity and Born charges by perturbation theory in VASP (23 atoms): 1,473 s on 16 vCPUs (Intel Xeon).", "LDA relaxation under constant forces in VASP, 2 runs (23 atoms): 212 to 272 s each on 16 vCPUs (AMD EPYC).", "LDA levels on a fine mesh in VASP (23 atoms): 436 s on 16 vCPUs (AMD EPYC).", "HSE06 single point in VASP, 2 runs (23 atoms): 716 to 970 s each on 32 vCPUs (AMD EPYC).", "dielectric-dependent hybrid single point in VASP (23 atoms): 523 s on 32 vCPUs (AMD EPYC).", "r²SCAN+rVV10 permittivity and Born charges in finite fields in VASP (23 atoms): 2,010 s on 32 vCPUs (Intel Xeon)."]}